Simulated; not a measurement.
{"formula": "KNaPrTaO5", "space_group": "P4/nmm", "property": "infrared spectrum", "method": {"name": "r²SCAN, from the harmonic vibrations at Γ and the Born charges", "program": "our DFT code", "known_error": "In our tests of r²SCAN on 200 measured infrared and Raman lines of 41 crystals, half of the frequencies were within 1.6% and nine in ten within 7%, soft ones worst, but no intensity was compared with a measurement; none of those tests used our PAW files with 4f in the core."}, "notes": ["By symmetry, the optical modes are 5A1g + 3B1g + 2B2g + 8Eg, seen in Raman spectra alone; 6A2u + 7Eu, seen in infrared spectra alone; and A1u + A2g + 2B1u + B2u, seen in neither.", "Only a few kinds of bond are examined in naming a mode's motion, so it may also stretch others.", "The lines are at their harmonic, transverse frequencies. Stability away from Γ wasn't calculated. Intensities are areas, averaged over directions and for a mole of the formula as it's written. A relative one has the largest as 100, and is null where symmetry forbids the line. Brackets give the direction of the field that is absorbed. Only the main shares of the kinetic energy are given.", "The values leave out spin–orbit coupling.", "The remaining notes are on the crystal's structure and ground state.", "Pr is calculated as trivalent, with its 4f electrons held in the core, so their moment and levels are left out. Its PAW file is pslibrary's, regenerated with an added f projector that was set by agreement with VASP.", "Pr's filled 4f level can really lie above the anions' bands, and narrow the gap greatly.", "The gap in r²SCAN is usually too narrow, unless a real 4f level lies inside it.", "The ground state's values with spin–orbit coupling are our DFT code's without it, plus the changes that VASP finds in r²SCAN, since our DFT code can't add it with our PAW files that hold 4f electrons in the core."], "values": {"infrared_active_lines": 13, "strongest_line_cm-1": 344, "its_intensity_km_per_mol": 2123, "total_intensity_km_per_mol": 5452, "highest_polar_longitudinal_frequency_cm-1": 853, "lines": [{"frequency_cm-1": 68, "symmetry": "B1g", "relative_intensity": null, "raman_active": true, "kinetic_energy": "K 90%"}, {"frequency_cm-1": 78, "symmetry": "A2u (∥ c)", "relative_intensity": 6, "raman_active": false, "kinetic_energy": "K 88%"}, {"frequency_cm-1": 84, "symmetry": "Eg", "relative_intensity": null, "raman_active": true, "kinetic_energy": "Ta 62%", "motion": "shifts TaO₅ groups"}, {"frequency_cm-1": 101, "symmetry": "Eu (⊥ c)", "relative_intensity": 1, "raman_active": false, "kinetic_energy": "K 81%, Pr 16%"}, {"frequency_cm-1": 119, "symmetry": "Eg", "relative_intensity": null, "raman_active": true, "kinetic_energy": "K 80%"}, {"frequency_cm-1": 121, "symmetry": "B1g", "relative_intensity": null, "raman_active": true, "kinetic_energy": "Pr 90%"}, {"frequency_cm-1": 145, "symmetry": "Eu (⊥ c)", "relative_intensity": 17, "raman_active": false, "kinetic_energy": "Pr 45%, Ta 26%, O 19%"}, {"frequency_cm-1": 147, "symmetry": "A1g", "relative_intensity": null, "raman_active": true, "kinetic_energy": "Ta 84%", "motion": "shifts TaO₅ groups"}, {"frequency_cm-1": 150, "symmetry": "Eg", "relative_intensity": null, "raman_active": true, "kinetic_energy": "Pr 68%, Na 16%"}, {"frequency_cm-1": 163, "symmetry": "A2g", "relative_intensity": null, "raman_active": false, "kinetic_energy": "O 100%", "motion": "turns TaO₅ groups"}, {"frequency_cm-1": 165, "symmetry": "B1u", "relative_intensity": null, "raman_active": false, "kinetic_energy": "O 100%", "motion": "bends TaO₅ groups"}, {"frequency_cm-1": 178, "symmetry": "Eu (⊥ c)", "relative_intensity": 2, "raman_active": false, "kinetic_energy": "O 82%", "motion": "turns TaO₅ groups"}, {"frequency_cm-1": 188, "symmetry": "A2u (∥ c)", "relative_intensity": 2, "raman_active": false, "kinetic_energy": "Pr 61%, Ta 32%"}, {"frequency_cm-1": 190, "symmetry": "Eg", "relative_intensity": null, "raman_active": true, "kinetic_energy": "O 77%", "motion": "turns TaO₅ groups"}, {"frequency_cm-1": 236, "symmetry": "A1g", "relative_intensity": null, "raman_active": true, "kinetic_energy": "Na 92%"}, {"frequency_cm-1": 236, "symmetry": "Eu (⊥ c)", "relative_intensity": 6, "raman_active": false, "kinetic_energy": "Na 86%"}, {"frequency_cm-1": 242, "symmetry": "A2u (∥ c)", "relative_intensity": 3, "raman_active": false, "kinetic_energy": "Na 94%"}, {"frequency_cm-1": 253, "symmetry": "A1u", "relative_intensity": null, "raman_active": false, "kinetic_energy": "O 100%", "motion": "turns TaO₅ groups"}, {"frequency_cm-1": 257, "symmetry": "Eg", "relative_intensity": null, "raman_active": true, "kinetic_energy": "Na 65%, O 23%"}, {"frequency_cm-1": 263, "symmetry": "B2g", "relative_intensity": null, "raman_active": true, "kinetic_energy": "O 100%", "motion": "bends TaO₅ groups"}, {"frequency_cm-1": 291, "symmetry": "Eu (⊥ c)", "relative_intensity": 6, "raman_active": false, "kinetic_energy": "O 98%", "motion": "bends TaO₅ groups"}, {"frequency_cm-1": 344, "symmetry": "Eu (⊥ c)", "relative_intensity": 100, "raman_active": false, "kinetic_energy": "O 81%, Ta 18%", "motion": "bends TaO₅ groups"}, {"frequency_cm-1": 347, "symmetry": "Eg", "relative_intensity": null, "raman_active": true, "kinetic_energy": "O 96%", "motion": "bends TaO₅ groups"}, {"frequency_cm-1": 383, "symmetry": "A2u (∥ c)", "relative_intensity": 22, "raman_active": false, "kinetic_energy": "O 80%", "motion": "bends TaO₅ groups"}, {"frequency_cm-1": 383, "symmetry": "Eg", "relative_intensity": null, "raman_active": true, "kinetic_energy": "O 85%", "motion": "bends TaO₅ groups"}, {"frequency_cm-1": 428, "symmetry": "A1g", "relative_intensity": null, "raman_active": true, "kinetic_energy": "O 95%", "motion": "bends TaO₅ groups"}, {"frequency_cm-1": 485, "symmetry": "B1g", "relative_intensity": null, "raman_active": true, "kinetic_energy": "O 100%", "motion": "bends TaO₅ groups"}, {"frequency_cm-1": 523, "symmetry": "B1u", "relative_intensity": null, "raman_active": false, "kinetic_energy": "O 100%", "motion": "stretches Ta–O antisymmetrically"}, {"frequency_cm-1": 553, "symmetry": "B2u", "relative_intensity": null, "raman_active": false, "kinetic_energy": "O 100%", "motion": "bends TaO₅ groups"}, {"frequency_cm-1": 557, "symmetry": "B2g", "relative_intensity": null, "raman_active": true, "kinetic_energy": "O 100%", "motion": "stretches Ta–O antisymmetrically"}, {"frequency_cm-1": 579, "symmetry": "Eu (⊥ c)", "relative_intensity": 57, "raman_active": false, "kinetic_energy": "O 94%", "motion": "stretches Ta–O antisymmetrically"}, {"frequency_cm-1": 587, "symmetry": "Eg", "relative_intensity": null, "raman_active": true, "kinetic_energy": "O 93%", "motion": "stretches Ta–O antisymmetrically"}, {"frequency_cm-1": 719, "symmetry": "A2u (∥ c)", "relative_intensity": 25, "raman_active": false, "kinetic_energy": "O 94%", "motion": "stretches Ta–O"}, {"frequency_cm-1": 734, "symmetry": "A1g", "relative_intensity": null, "raman_active": true, "kinetic_energy": "O 93%", "motion": "stretches Ta–O"}, {"frequency_cm-1": 821, "symmetry": "A1g", "relative_intensity": null, "raman_active": true, "kinetic_energy": "O 96%", "motion": "stretches Ta–O"}, {"frequency_cm-1": 824, "symmetry": "A2u (∥ c)", "relative_intensity": 11, "raman_active": false, "kinetic_energy": "O 97%", "motion": "stretches Ta–O"}]}, "structure": {"origin_choice": 2, "cell": {"a": 5.771, "c": 8.261}, "sites": [["K", "2a", 0.75, 0.25, 0], ["Na", "2c", 0.25, 0.25, 0.2406], ["Pr", "2b", 0.75, 0.25, 0.5], ["Ta", "2c", 0.25, 0.25, 0.7447], ["O", "2c", 0.25, 0.25, 0.9672], ["O", "8j", 0.0209, 0.0209, 0.6745]], "relaxed_in": "r²SCAN", "starting_structure": "a calculated one from the Materials Project"}, "ground_state": {"method": "r²SCAN", "program": "our DFT code", "energy_above_hull_meV_per_atom": 0, "magnetic_order_without_4f_moments": "none"}, "notes_on_the_results": {"notes": ["The Born charges, as means over directions and each element's atoms, are 1.22 for K, 1.19 for Na, 3.82 for Pr, 4.18 for Ta and −2.08 for O. A line's dipole needn't follow from the mean Born charges, since their principal values run from −3.13 to −1.09 for O."]}, "run_times": {"this_property": ["Our DFT code, r²SCAN DFPT Γ-point phonons, permittivity and Born charges with their ground state (18 atoms, 36 k-points): 1.9 min on 16 vCPUs (AMD EPYC)."]}}